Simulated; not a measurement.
{"material": "amorphous La₂Sr₂O₅ on 4H-SiC", "family": "amorphous insulators on GaN and silicon carbide", "design": {"channel": "4H-SiC", "host": "La", "guest": "Sr", "share": 0.5, "nitrogen": 0}, "what": "one periodic stack of amorphous La₂Sr₂O₅ and 4H-SiC(0001), with two interfaces", "formula": "La20Sr20C120H24O62Si120", "method": "Quenched from the melt with the learned potential PET-MAD, and partly relaxed in r²SCAN with the channel's inner planes held. The barriers use this stack's line-up, HSE06 edges for the channel, and dielectric-dependent PBE0 edges for the vibrating glass. The channel is two mirrored halves, whose backs are capped with hydrogen and face each other across a gap.", "check_against_measurements": {"summary": "Barriers for holes were compared with 18 photoemission values from three groups, mostly of simple oxides on GaN. A change of insulator within one group's values was 0.63 eV off, against 1.03 eV for predicting no change, but among the metal oxides alone it was hardly better than predicting no change. Barriers for electrons failed the same check (1.6 eV off, no better than no change), and oxynitrides, the interface's own dipole and the other properties are unchecked.", "properties": {"barrier for holes": {"bar": "missed, with an error in a change of 0.63 eV, where 0.5 was allowed and predicting no change gives 1.03", "least_change_taken_as_resolved": "0.65 eV"}}, "failed": {"barrier for electrons": "an error in a change of 1.63 eV, against a bar of 0.50 and 1.60 for predicting no change"}}, "known_limit": "Against 12 measured cases on GaN and SiC, ten of this method's conduction edges were within about 0.8 eV, as often high as low. MgO's was about 3 eV too low, and that of an oxide of Al and Ti 1.5 eV too high. So a change in the barrier for electrons between insulators was no better than predicting none.", "caveats": ["By our own rule, a cell is partly crystallised if its cations' strongest Bragg peak is over half a perfect crystal's. Glassy ones have 0.15 to 0.4 of it, and some lie between.", "The hybrid's gaps of these glasses can miss those of real films by about 2 eV either way. Silica's is 9.9 eV against a measured 8.9 (Afanas'ev and Stesmans, 2000), and MgO's barriers on GaN are 2.3 eV for holes and 0.1 for electrons, against a measured 1.2 and 2.8 (Supardan and colleagues, 2019)."], "quench_ps": 13.8, "partly_crystallised": false, "strongest_bragg_peak_of_the_cations": 0.312, "barriers_ev": {"electrons": -0.4, "holes": 1.804}, "r2scan_gap_at_one_k_point_ev": 1.795, "largest_force_left_ev_angstrom": 0.217, "structure_from_learned_potential": {"lattice_angstrom": [[9.228, 5.328, 0.0], [-9.228, 5.328, 0.0], [0.0, 0.0, 49.253]], "sites_fractional": [["Si", 0.004, 0.4997, 0.557], ["Si", 0.1587, 0.8295, 0.5565], ["Si", 0.997, 0.9977, 0.5515], ["Si", 0.1691, 0.3333, 0.5555], ["Si", 0.3363, 0.6736, 0.5574], ["Si", 0.33, 0.1617, 0.5572], ["Si", 0.4988, 0.5003, 0.558], ["Si", 0.6677, 0.8398, 0.5572], ["Si", 0.5012, 0.0033, 0.5572], ["Si", 0.6711, 0.3346, 0.5586], ["Si", 0.8271, 0.6677, 0.557], ["Si", 0.8433, 0.1678, 0.5578], ["C", 0.1672, 0.6676, 0.5438], ["C", 0.3303, 0.9972, 0.544], ["C", 0.1674, 0.166, 0.5428], ["C", 0.3343, 0.5031, 0.5442], ["C", 0.5008, 0.8372, 0.5437], ["C", 0.4999, 0.3315, 0.5452], ["C", 0.6628, 0.6679, 0.5439], ["C", 0.8332, 0.001, 0.5423], ["C", 0.6721, 0.1686, 0.545], ["C", 0.8352, 0.5021, 0.5447], ["C", 0.9954, 0.8302, 0.5426], ["C", 0.0033, 0.3346, 0.5433], ["Si", 0.1669, 0.6667, 0.5056], ["Si", 0.3331, 0.9995, 0.5057], ["Si", 0.1669, 0.1666, 0.5046], ["Si", 0.3338, 0.5012, 0.5058], ["Si", 0.4999, 0.8339, 0.5056], ["Si", 0.5003, 0.333, 0.5062], ["Si", 0.6654, 0.6666, 0.5058], ["Si", 0.8328, 0.0001, 0.5046], ["Si", 0.6679, 0.1672, 0.5062], ["Si", 0.8333, 0.5, 0.506], ["Si", 0.9989, 0.8323, 0.5046], ["Si", 0.0002, 0.3337, 0.5053], ["C", 0.1667, 0.5, 0.4926], ["C", 0.3333, 0.8333, 0.4926], ["C", 0.1667, 1.0, 0.4926], ["C", 0.3333, 0.3333, 0.4926], ["C", 0.5, 0.6667, 0.4926], ["C", 0.5, 0.1667, 0.4926], ["C", 0.6667, 0.5, 0.4926], ["C", 0.8333, 0.8333, 0.4926], ["C", 0.6667, 1.0, 0.4926], ["C", 0.8333, 0.3333, 0.4926], ["C", 0.0, 0.6667, 0.4926], ["C", 0.0, 0.1667, 0.4926], ["Si", 0.1667, 0.5, 0.4542], ["Si", 0.3333, 0.8333, 0.4542], ["Si", 0.1667, 1.0, 0.4542], ["Si", 0.3333, 0.3333, 0.4542], ["Si", 0.5, 0.6667, 0.4542], ["Si", 0.5, 0.1667, 0.4542], ["Si", 0.6667, 0.5, 0.4542], ["Si", 0.8333, 0.8333, 0.4542], ["Si", 0.6667, 1.0, 0.4542], ["Si", 0.8333, 0.3333, 0.4542], ["Si", 0.0, 0.6667, 0.4542], ["Si", 0.0, 0.1667, 0.4542], ["C", 0.1667, 0.6667, 0.4414], ["C", 0.3333, 0.0, 0.4414], ["C", 0.1667, 0.1667, 0.4414], ["C", 0.3333, 0.5, 0.4414], ["C", 0.5, 0.8333, 0.4414], ["C", 0.5, 0.3333, 0.4414], ["C", 0.6667, 0.6667, 0.4414], ["C", 0.8333, 0.0, 0.4414], ["C", 0.6667, 0.1667, 0.4414], ["C", 0.8333, 0.5, 0.4414], ["C", 0.0, 0.8333, 0.4414], ["C", 0.0, 0.3333, 0.4414], ["Si", 0.1667, 0.6667, 0.403], ["Si", 0.3333, 0.0, 0.403], ["Si", 0.1667, 0.1667, 0.403], ["Si", 0.3333, 0.5, 0.403], ["Si", 0.5, 0.8333, 0.403], ["Si", 0.5, 0.3333, 0.403], ["Si", 0.6667, 0.6667, 0.403], ["Si", 0.8333, 0.0, 0.403], ["Si", 0.6667, 0.1667, 0.403], ["Si", 0.8333, 0.5, 0.403], ["Si", 0.0, 0.8333, 0.403], ["Si", 0.0, 0.3333, 0.403], ["C", 1.0, 0.5, 0.3904], ["C", 0.1667, 0.8333, 0.3904], ["C", 0.0, 0.0, 0.3904], ["C", 0.1667, 0.3333, 0.3904], ["C", 0.3333, 0.6667, 0.3904], ["C", 0.3333, 0.1667, 0.3904], ["C", 0.5, 0.5, 0.3904], ["C", 0.6667, 0.8333, 0.3904], ["C", 0.5, 1.0, 0.3904], ["C", 0.6667, 0.3333, 0.3904], ["C", 0.8333, 0.6667, 0.3904], ["C", 0.8333, 0.1667, 0.3904], ["Si", 1.0, 0.5, 0.3519], ["Si", 0.1667, 0.8333, 0.3519], ["Si", 0.0, 0.0, 0.3519], ["Si", 0.1667, 0.3333, 0.3519], ["Si", 0.3333, 0.6667, 0.3519], ["Si", 0.3333, 0.1667, 0.3519], ["Si", 0.5, 0.5, 0.3519], ["Si", 0.6667, 0.8333, 0.3519], ["Si", 0.5, 1.0, 0.3519], ["Si", 0.6667, 0.3333, 0.3519], ["Si", 0.8333, 0.6667, 0.3519], ["Si", 0.8333, 0.1667, 0.3519], ["C", 0.1667, 0.6667, 0.3391], ["C", 0.3333, 0.0, 0.3391], ["C", 0.1667, 0.1667, 0.3391], ["C", 0.3333, 0.5, 0.3391], ["C", 0.5, 0.8333, 0.3391], ["C", 0.5, 0.3333, 0.3391], ["C", 0.6667, 0.6667, 0.3391], ["C", 0.8333, 0.0, 0.3391], ["C", 0.6667, 0.1667, 0.3391], ["C", 0.8333, 0.5, 0.3391], ["C", 0.0, 0.8333, 0.3391], ["C", 0.0, 0.3333, 0.3391], ["H", 0.1667, 0.6667, 0.3174], ["H", 0.3333, 0.0, 0.3174], ["H", 0.1667, 0.1667, 0.3174], ["H", 0.3333, 0.5, 0.3174], ["H", 0.5, 0.8333, 0.3174], ["H", 0.5, 0.3333, 0.3174], ["H", 0.6667, 0.6667, 0.3174], ["H", 0.8333, 0.0, 0.3174], ["H", 0.6667, 0.1667, 0.3174], ["H", 0.8333, 0.5, 0.3174], ["H", 0.0, 0.8333, 0.3174], ["H", 0.0, 0.3333, 0.3174], ["Si", 0.9992, 0.4996, 0.9981], ["Si", 0.1672, 0.8351, 0.9993], ["Si", 0.0054, 0.0084, 0.0], ["Si", 0.1665, 0.3348, 0.9983], ["Si", 0.3307, 0.666, 0.9991], ["Si", 0.3353, 0.17, 0.9995], ["Si", 0.5003, 0.4997, 0.9968], ["Si", 0.674, 0.8338, 0.9983], ["Si", 0.5006, 0.9985, 0.0092], ["Si", 0.6657, 0.3317, 0.9995], ["Si", 0.8364, 0.6682, 0.999], ["Si", 0.8241, 0.1579, 0.9987], ["C", 0.1657, 0.6672, 0.0122], ["C", 0.3334, 0.0009, 0.013], ["C", 0.1712, 0.1717, 0.0129], ["C", 0.3345, 0.5012, 0.0114], ["C", 0.5027, 0.8311, 0.0121], ["C", 0.501, 0.3356, 0.012], ["C", 0.6668, 0.665, 0.0114], ["C", 0.834, 0.9992, 0.0127], ["C", 0.666, 0.1671, 0.0141], ["C", 0.8336, 0.4997, 0.0119], ["C", 0.0021, 0.8366, 0.0122], ["C", 0.9959, 0.33, 0.011], ["Si", 0.1656, 0.6659, 0.0507], ["Si", 0.3323, 0.0004, 0.052], ["Si", 0.1675, 0.1683, 0.051], ["Si", 0.3334, 0.4996, 0.0503], ["Si", 0.5008, 0.8318, 0.0517], ["Si", 0.5002, 0.3349, 0.0505], ["Si", 0.6667, 0.666, 0.0503], ["Si", 0.8338, 0.9998, 0.0508], ["Si", 0.6677, 0.168, 0.0523], ["Si", 0.8335, 0.5003, 0.0505], ["Si", 0.9998, 0.8334, 0.0507], ["Si", 0.9995, 0.3326, 0.0501], ["C", 0.1667, 0.5, 0.0638], ["C", 0.3333, 0.8333, 0.0638], ["C", 0.1667, 1.0, 0.0638], ["C", 0.3333, 0.3333, 0.0638], ["C", 0.5, 0.6667, 0.0638], ["C", 0.5, 0.1667, 0.0638], ["C", 0.6667, 0.5, 0.0638], ["C", 0.8333, 0.8333, 0.0638], ["C", 0.6667, 1.0, 0.0638], ["C", 0.8333, 0.3333, 0.0638], ["C", 0.0, 0.6667, 0.0638], ["C", 0.0, 0.1667, 0.0638], ["Si", 0.1667, 0.5, 0.1022], ["Si", 0.3333, 0.8333, 0.1022], ["Si", 0.1667, 1.0, 0.1022], ["Si", 0.3333, 0.3333, 0.1022], ["Si", 0.5, 0.6667, 0.1022], ["Si", 0.5, 0.1667, 0.1022], ["Si", 0.6667, 0.5, 0.1022], ["Si", 0.8333, 0.8333, 0.1022], ["Si", 0.6667, 1.0, 0.1022], ["Si", 0.8333, 0.3333, 0.1022], ["Si", 0.0, 0.6667, 0.1022], ["Si", 0.0, 0.1667, 0.1022], ["C", 0.1667, 0.6667, 0.115], ["C", 0.3333, 0.0, 0.115], ["C", 0.1667, 0.1667, 0.115], ["C", 0.3333, 0.5, 0.115], ["C", 0.5, 0.8333, 0.115], ["C", 0.5, 0.3333, 0.115], ["C", 0.6667, 0.6667, 0.115], ["C", 0.8333, 0.0, 0.115], ["C", 0.6667, 0.1667, 0.115], ["C", 0.8333, 0.5, 0.115], ["C", 0.0, 0.8333, 0.115], ["C", 0.0, 0.3333, 0.115], ["Si", 0.1667, 0.6667, 0.1534], ["Si", 0.3333, 0.0, 0.1534], ["Si", 0.1667, 0.1667, 0.1534], ["Si", 0.3333, 0.5, 0.1534], ["Si", 0.5, 0.8333, 0.1534], ["Si", 0.5, 0.3333, 0.1534], ["Si", 0.6667, 0.6667, 0.1534], ["Si", 0.8333, 0.0, 0.1534], ["Si", 0.6667, 0.1667, 0.1534], ["Si", 0.8333, 0.5, 0.1534], ["Si", 0.0, 0.8333, 0.1534], ["Si", 0.0, 0.3333, 0.1534], ["C", 1.0, 0.5, 0.166], ["C", 0.1667, 0.8333, 0.166], ["C", 0.0, 0.0, 0.166], ["C", 0.1667, 0.3333, 0.166], ["C", 0.3333, 0.6667, 0.166], ["C", 0.3333, 0.1667, 0.166], ["C", 0.5, 0.5, 0.166], ["C", 0.6667, 0.8333, 0.166], ["C", 0.5, 1.0, 0.166], ["C", 0.6667, 0.3333, 0.166], ["C", 0.8333, 0.6667, 0.166], ["C", 0.8333, 0.1667, 0.166], ["Si", 1.0, 0.5, 0.2045], ["Si", 0.1667, 0.8333, 0.2045], ["Si", 0.0, 0.0, 0.2045], ["Si", 0.1667, 0.3333, 0.2045], ["Si", 0.3333, 0.6667, 0.2045], ["Si", 0.3333, 0.1667, 0.2045], ["Si", 0.5, 0.5, 0.2045], ["Si", 0.6667, 0.8333, 0.2045], ["Si", 0.5, 1.0, 0.2045], ["Si", 0.6667, 0.3333, 0.2045], ["Si", 0.8333, 0.6667, 0.2045], ["Si", 0.8333, 0.1667, 0.2045], ["C", 0.1667, 0.6667, 0.2173], ["C", 0.3333, 0.0, 0.2173], ["C", 0.1667, 0.1667, 0.2173], ["C", 0.3333, 0.5, 0.2173], ["C", 0.5, 0.8333, 0.2173], ["C", 0.5, 0.3333, 0.2173], ["C", 0.6667, 0.6667, 0.2173], ["C", 0.8333, 0.0, 0.2173], ["C", 0.6667, 0.1667, 0.2173], ["C", 0.8333, 0.5, 0.2173], ["C", 0.0, 0.8333, 0.2173], ["C", 0.0, 0.3333, 0.2173], ["H", 0.1667, 0.6667, 0.239], ["H", 0.3333, 0.0, 0.239], ["H", 0.1667, 0.1667, 0.239], ["H", 0.3333, 0.5, 0.239], ["H", 0.5, 0.8333, 0.239], ["H", 0.5, 0.3333, 0.239], ["H", 0.6667, 0.6667, 0.239], ["H", 0.8333, 0.0, 0.239], ["H", 0.6667, 0.1667, 0.239], ["H", 0.8333, 0.5, 0.239], ["H", 0.0, 0.8333, 0.239], ["H", 0.0, 0.3333, 0.239], ["La", 0.8071, 0.7724, 0.7413], ["O", 0.6794, 0.8669, 0.5892], ["O", 0.2694, 0.8631, 0.7037], ["Sr", 0.9617, 0.9215, 0.8051], ["O", 0.6767, 0.4871, 0.8592], ["O", 0.7079, 0.7503, 0.9042], ["Sr", 0.9414, 0.4184, 0.6859], ["La", 0.8946, 0.5721, 0.6211], ["O", 0.0515, 0.3594, 0.7824], ["La", 0.085, 0.1009, 0.613], ["O", 0.6601, 0.3113, 0.9671], ["O", 0.877, 0.5812, 0.7139], ["O", 0.4979, 0.4953, 0.963], ["O", 0.9748, 0.8638, 0.8513], ["O", 0.4507, 0.308, 0.6967], ["O", 0.1811, 0.6807, 0.7636], ["O", 0.8614, 0.2718, 0.7264], ["O", 0.8834, 0.6876, 0.7764], ["O", 0.1937, 0.4785, 0.7009], ["O", 0.832, 0.7096, 0.6507], ["La", 0.9162, 0.8667, 0.9359], ["Sr", 0.1625, 0.6039, 0.8136], ["O", 0.6804, 0.339, 0.5919], ["O", 0.0041, 0.5059, 0.965], ["O", 0.4948, 0.4979, 0.5911], ["La", 0.4934, 0.3563, 0.7451], ["Sr", 0.9519, 0.6351, 0.8693], ["La", 0.6623, 0.2775, 0.8769], ["O", 0.7379, 0.1087, 0.8599], ["La", 0.5124, 0.5638, 0.8654], ["Sr", 0.3416, 0.7187, 0.6779], ["Sr", 0.1023, 0.351, 0.8714], ["O", 0.3347, 0.679, 0.9663], ["Sr", 0.9521, 0.2927, 0.9383], ["La", 0.4967, 0.9066, 0.847], ["O", 0.8732, 0.1656, 0.5898], ["La", 0.4475, 0.1369, 0.8016], ["O", 0.2404, 0.7829, 0.8488], ["La", 0.8503, 0.9596, 0.8709], ["O", 0.4924, 0.2479, 0.911], ["O", 0.0129, 0.158, 0.8311], ["La", 0.8417, 0.2194, 0.8146], ["O", 0.3379, 0.6849, 0.5906], ["La", 0.2874, 0.2785, 0.9325], ["O", 0.4575, 0.1167, 0.8484], ["La", 0.2269, 0.3028, 0.8019], ["Sr", 0.4627, 0.0939, 0.6887], ["O", 0.3422, 0.4833, 0.9021], ["O", 0.7833, 0.1331, 0.9669], ["O", 0.409, 0.5172, 0.6522], ["O", 0.0157, 0.4953, 0.59], ["La", 0.2061, 0.9019, 0.7468], ["Sr", 0.6642, 0.0819, 0.7552], ["Sr", 0.0546, 0.8383, 0.6793], ["Sr", 0.0199, 0.1751, 0.7413], ["O", 0.1365, 0.6539, 0.6465], ["O", 0.4465, 0.1014, 0.7459], ["La", 0.2594, 0.3266, 0.68], ["Sr", 0.4902, 0.0767, 0.9455], ["O", 0.8448, 0.6741, 0.9657], ["O", 0.5791, 0.0165, 0.8038], ["O", 0.4975, 0.0137, 0.5901], ["Sr", 0.3176, 0.5713, 0.7433], ["O", 0.8872, 0.4193, 0.9011], ["O", 0.4068, 0.8514, 0.916], ["O", 0.0169, 0.0311, 0.9675], ["Sr", 0.6315, 0.6997, 0.621], ["O", 0.481, 0.3707, 0.7951], ["O", 0.0335, 0.9488, 0.7219], ["O", 0.2766, 0.3341, 0.7511], ["O", 0.1686, 0.3381, 0.965], ["O", 0.7342, 0.3692, 0.6521], ["O", 0.2289, 0.0579, 0.6465], ["Sr", 0.7015, 0.4795, 0.9354], ["O", 0.3072, 0.1456, 0.5903], ["Sr", 0.7345, 0.5071, 0.8106], ["O", 0.0904, 0.2639, 0.6446], ["La", 0.5031, 0.7067, 0.9325], ["O", 0.6791, 0.8304, 0.9652], ["O", 0.2931, 0.4794, 0.836], ["Sr", 0.6994, 0.1413, 0.6208], ["O", 0.0592, 0.8025, 0.9086], ["O", 0.13, 0.8193, 0.589], ["O", 0.7255, 0.3161, 0.7807], ["La", 0.9305, 0.4823, 0.7542], ["La", 0.2024, 0.4927, 0.6192], ["O", 0.175, 0.3184, 0.5884], ["Sr", 0.2209, 0.974, 0.8729], ["O", 0.5659, 0.599, 0.7292], ["La", 0.165, 0.6976, 0.9343], ["O", 0.2054, 0.057, 0.7889], ["O", 0.9215, 0.4469, 0.8332], ["O", 0.0491, 0.1443, 0.9024], ["O", 0.8243, 0.9718, 0.7641], ["O", 0.4925, 0.9533, 0.6523], ["La", 0.3083, 0.9012, 0.6208], ["O", 0.8175, 0.6752, 0.5897], ["Sr", 0.6719, 0.5292, 0.683], ["Sr", 0.4878, 0.317, 0.6201], ["O", 0.182, 0.8523, 0.9664], ["O", 0.339, 0.1624, 0.9667], ["O", 0.631, 0.7886, 0.8475]]}, "structure_after_r2scan": {"lattice_angstrom": [[9.228, 5.328, 0.0], [-9.228, 5.328, 0.0], [0.0, 0.0, 49.253]], "sites_fractional": [["Si", 0.0037, 0.4983, 0.557], ["Si", 0.1601, 0.8279, 0.5564], ["Si", 0.9967, 0.9966, 0.5467], ["Si", 0.1675, 0.3326, 0.5554], ["Si", 0.3353, 0.6716, 0.5576], ["Si", 0.3284, 0.1587, 0.5573], ["Si", 0.4977, 0.4991, 0.5579], ["Si", 0.6671, 0.8369, 0.5576], ["Si", 0.4998, 0.0012, 0.5573], ["Si", 0.67, 0.3331, 0.5587], ["Si", 0.826, 0.6655, 0.5573], ["Si", 0.8426, 0.1672, 0.5577], ["C", 0.1668, 0.6661, 0.5437], ["C", 0.3301, 0.9959, 0.544], ["C", 0.1663, 0.1647, 0.5429], ["C", 0.3333, 0.5014, 0.5443], ["C", 0.5009, 0.8356, 0.5442], ["C", 0.4984, 0.3298, 0.5455], ["C", 0.6628, 0.6665, 0.5441], ["C", 0.832, 0.9993, 0.5424], ["C", 0.671, 0.167, 0.5453], ["C", 0.8347, 0.5009, 0.545], ["C", 0.9954, 0.8291, 0.5429], ["C", 0.0021, 0.3331, 0.5432], ["Si", 0.1673, 0.6665, 0.5056], ["Si", 0.3335, 0.9991, 0.5057], ["Si", 0.1674, 0.1671, 0.5041], ["Si", 0.3335, 0.5013, 0.5058], ["Si", 0.4997, 0.8332, 0.5059], ["Si", 0.5003, 0.3324, 0.5064], ["Si", 0.665, 0.666, 0.5059], ["Si", 0.8318, 0.9997, 0.5042], ["Si", 0.6678, 0.1672, 0.5063], ["Si", 0.833, 0.4997, 0.5062], ["Si", 0.9989, 0.8314, 0.5042], ["Si", 0.0001, 0.3339, 0.5053], ["C", 0.1667, 0.5, 0.4926], ["C", 0.3333, 0.8333, 0.4926], ["C", 0.1667, 1.0, 0.4926], ["C", 0.3333, 0.3333, 0.4926], ["C", 0.5, 0.6667, 0.4926], ["C", 0.5, 0.1667, 0.4926], ["C", 0.6667, 0.5, 0.4926], ["C", 0.8333, 0.8333, 0.4926], ["C", 0.6667, 1.0, 0.4926], ["C", 0.8333, 0.3333, 0.4926], ["C", 0.0, 0.6667, 0.4926], ["C", 0.0, 0.1667, 0.4926], ["Si", 0.1667, 0.5, 0.4542], ["Si", 0.3333, 0.8333, 0.4542], ["Si", 0.1667, 1.0, 0.4542], ["Si", 0.3333, 0.3333, 0.4542], ["Si", 0.5, 0.6667, 0.4542], ["Si", 0.5, 0.1667, 0.4542], ["Si", 0.6667, 0.5, 0.4542], ["Si", 0.8333, 0.8333, 0.4542], ["Si", 0.6667, 1.0, 0.4542], ["Si", 0.8333, 0.3333, 0.4542], ["Si", 0.0, 0.6667, 0.4542], ["Si", 0.0, 0.1667, 0.4542], ["C", 0.1667, 0.6667, 0.4414], ["C", 0.3333, 0.0, 0.4414], ["C", 0.1667, 0.1667, 0.4414], ["C", 0.3333, 0.5, 0.4414], ["C", 0.5, 0.8333, 0.4414], ["C", 0.5, 0.3333, 0.4414], ["C", 0.6667, 0.6667, 0.4414], ["C", 0.8333, 0.0, 0.4414], ["C", 0.6667, 0.1667, 0.4414], ["C", 0.8333, 0.5, 0.4414], ["C", 0.0, 0.8333, 0.4414], ["C", 0.0, 0.3333, 0.4414], ["Si", 0.1667, 0.6667, 0.403], ["Si", 0.3333, 0.0, 0.403], ["Si", 0.1667, 0.1667, 0.403], ["Si", 0.3333, 0.5, 0.403], ["Si", 0.5, 0.8333, 0.403], ["Si", 0.5, 0.3333, 0.403], ["Si", 0.6667, 0.6667, 0.403], ["Si", 0.8333, 0.0, 0.403], ["Si", 0.6667, 0.1667, 0.403], ["Si", 0.8333, 0.5, 0.403], ["Si", 0.0, 0.8333, 0.403], ["Si", 0.0, 0.3333, 0.403], ["C", 1.0, 0.5, 0.3904], ["C", 0.1667, 0.8333, 0.3904], ["C", 0.0, 0.0, 0.3904], ["C", 0.1667, 0.3333, 0.3904], ["C", 0.3333, 0.6667, 0.3904], ["C", 0.3333, 0.1667, 0.3904], ["C", 0.5, 0.5, 0.3904], ["C", 0.6667, 0.8333, 0.3904], ["C", 0.5, 1.0, 0.3904], ["C", 0.6667, 0.3333, 0.3904], ["C", 0.8333, 0.6667, 0.3904], ["C", 0.8333, 0.1667, 0.3904], ["Si", 1.0, 0.5, 0.3519], ["Si", 0.1667, 0.8333, 0.3519], ["Si", 0.0, 0.0, 0.3519], ["Si", 0.1667, 0.3333, 0.3519], ["Si", 0.3333, 0.6667, 0.3519], ["Si", 0.3333, 0.1667, 0.3519], ["Si", 0.5, 0.5, 0.3519], ["Si", 0.6667, 0.8333, 0.3519], ["Si", 0.5, 1.0, 0.3519], ["Si", 0.6667, 0.3333, 0.3519], ["Si", 0.8333, 0.6667, 0.3519], ["Si", 0.8333, 0.1667, 0.3519], ["C", 0.1667, 0.6667, 0.3391], ["C", 0.3333, 0.0, 0.3391], ["C", 0.1667, 0.1667, 0.3391], ["C", 0.3333, 0.5, 0.3391], ["C", 0.5, 0.8333, 0.3391], ["C", 0.5, 0.3333, 0.3391], ["C", 0.6667, 0.6667, 0.3391], ["C", 0.8333, 0.0, 0.3391], ["C", 0.6667, 0.1667, 0.3391], ["C", 0.8333, 0.5, 0.3391], ["C", 0.0, 0.8333, 0.3391], ["C", 0.0, 0.3333, 0.3391], ["H", 0.1667, 0.6667, 0.3174], ["H", 0.3333, 0.0, 0.3174], ["H", 0.1667, 0.1667, 0.3174], ["H", 0.3333, 0.5, 0.3174], ["H", 0.5, 0.8333, 0.3174], ["H", 0.5, 0.3333, 0.3174], ["H", 0.6667, 0.6667, 0.3174], ["H", 0.8333, 0.0, 0.3174], ["H", 0.6667, 0.1667, 0.3174], ["H", 0.8333, 0.5, 0.3174], ["H", 0.0, 0.8333, 0.3174], ["H", 0.0, 0.3333, 0.3174], ["Si", 0.9989, 0.4972, 0.9974], ["Si", 0.1645, 0.8312, 0.9984], ["Si", 0.0016, 0.0097, 0.9998], ["Si", 0.1717, 0.335, 0.9982], ["Si", 0.334, 0.6678, 0.9992], ["Si", 0.3342, 0.1652, 0.0002], ["Si", 0.5015, 0.5019, 0.9987], ["Si", 0.6725, 0.836, 0.9996], ["Si", 0.4998, 0.9984, 0.0102], ["Si", 0.6625, 0.333, 0.0004], ["Si", 0.8341, 0.6681, 0.9987], ["Si", 0.8235, 0.1606, 0.9991], ["C", 0.1654, 0.6653, 0.0115], ["C", 0.3308, 0.9965, 0.0131], ["C", 0.1705, 0.1697, 0.0128], ["C", 0.335, 0.5026, 0.0119], ["C", 0.5019, 0.832, 0.0131], ["C", 0.498, 0.3345, 0.0129], ["C", 0.6676, 0.6669, 0.0122], ["C", 0.833, 0.0018, 0.0133], ["C", 0.6647, 0.1679, 0.0144], ["C", 0.834, 0.4999, 0.0117], ["C", 0.001, 0.8373, 0.0114], ["C", 0.9985, 0.3301, 0.0105], ["Si", 0.1653, 0.6653, 0.0503], ["Si", 0.3316, 0.9992, 0.0521], ["Si", 0.1675, 0.168, 0.0508], ["Si", 0.3331, 0.4999, 0.0504], ["Si", 0.5004, 0.8318, 0.052], ["Si", 0.4994, 0.3345, 0.0509], ["Si", 0.6672, 0.6664, 0.0505], ["Si", 0.8338, 0.0003, 0.051], ["Si", 0.6675, 0.1679, 0.0525], ["Si", 0.8337, 0.5005, 0.0503], ["Si", 0.9998, 0.8336, 0.0502], ["Si", 0.0, 0.3325, 0.0498], ["C", 0.1667, 0.5, 0.0638], ["C", 0.3333, 0.8333, 0.0638], ["C", 0.1667, 1.0, 0.0638], ["C", 0.3333, 0.3333, 0.0638], ["C", 0.5, 0.6667, 0.0638], ["C", 0.5, 0.1667, 0.0638], ["C", 0.6667, 0.5, 0.0638], ["C", 0.8333, 0.8333, 0.0638], ["C", 0.6667, 1.0, 0.0638], ["C", 0.8333, 0.3333, 0.0638], ["C", 0.0, 0.6667, 0.0638], ["C", 0.0, 0.1667, 0.0638], ["Si", 0.1667, 0.5, 0.1022], ["Si", 0.3333, 0.8333, 0.1022], ["Si", 0.1667, 1.0, 0.1022], ["Si", 0.3333, 0.3333, 0.1022], ["Si", 0.5, 0.6667, 0.1022], ["Si", 0.5, 0.1667, 0.1022], ["Si", 0.6667, 0.5, 0.1022], ["Si", 0.8333, 0.8333, 0.1022], ["Si", 0.6667, 1.0, 0.1022], ["Si", 0.8333, 0.3333, 0.1022], ["Si", 0.0, 0.6667, 0.1022], ["Si", 0.0, 0.1667, 0.1022], ["C", 0.1667, 0.6667, 0.115], ["C", 0.3333, 0.0, 0.115], ["C", 0.1667, 0.1667, 0.115], ["C", 0.3333, 0.5, 0.115], ["C", 0.5, 0.8333, 0.115], ["C", 0.5, 0.3333, 0.115], ["C", 0.6667, 0.6667, 0.115], ["C", 0.8333, 0.0, 0.115], ["C", 0.6667, 0.1667, 0.115], ["C", 0.8333, 0.5, 0.115], ["C", 0.0, 0.8333, 0.115], ["C", 0.0, 0.3333, 0.115], ["Si", 0.1667, 0.6667, 0.1534], ["Si", 0.3333, 0.0, 0.1534], ["Si", 0.1667, 0.1667, 0.1534], ["Si", 0.3333, 0.5, 0.1534], ["Si", 0.5, 0.8333, 0.1534], ["Si", 0.5, 0.3333, 0.1534], ["Si", 0.6667, 0.6667, 0.1534], ["Si", 0.8333, 0.0, 0.1534], ["Si", 0.6667, 0.1667, 0.1534], ["Si", 0.8333, 0.5, 0.1534], ["Si", 0.0, 0.8333, 0.1534], ["Si", 0.0, 0.3333, 0.1534], ["C", 1.0, 0.5, 0.166], ["C", 0.1667, 0.8333, 0.166], ["C", 0.0, 0.0, 0.166], ["C", 0.1667, 0.3333, 0.166], ["C", 0.3333, 0.6667, 0.166], ["C", 0.3333, 0.1667, 0.166], ["C", 0.5, 0.5, 0.166], ["C", 0.6667, 0.8333, 0.166], ["C", 0.5, 1.0, 0.166], ["C", 0.6667, 0.3333, 0.166], ["C", 0.8333, 0.6667, 0.166], ["C", 0.8333, 0.1667, 0.166], ["Si", 1.0, 0.5, 0.2045], ["Si", 0.1667, 0.8333, 0.2045], ["Si", 0.0, 0.0, 0.2045], ["Si", 0.1667, 0.3333, 0.2045], ["Si", 0.3333, 0.6667, 0.2045], ["Si", 0.3333, 0.1667, 0.2045], ["Si", 0.5, 0.5, 0.2045], ["Si", 0.6667, 0.8333, 0.2045], ["Si", 0.5, 1.0, 0.2045], ["Si", 0.6667, 0.3333, 0.2045], ["Si", 0.8333, 0.6667, 0.2045], ["Si", 0.8333, 0.1667, 0.2045], ["C", 0.1667, 0.6667, 0.2173], ["C", 0.3333, 0.0, 0.2173], ["C", 0.1667, 0.1667, 0.2173], ["C", 0.3333, 0.5, 0.2173], ["C", 0.5, 0.8333, 0.2173], ["C", 0.5, 0.3333, 0.2173], ["C", 0.6667, 0.6667, 0.2173], ["C", 0.8333, 0.0, 0.2173], ["C", 0.6667, 0.1667, 0.2173], ["C", 0.8333, 0.5, 0.2173], ["C", 0.0, 0.8333, 0.2173], ["C", 0.0, 0.3333, 0.2173], ["H", 0.1667, 0.6667, 0.239], ["H", 0.3333, 0.0, 0.239], ["H", 0.1667, 0.1667, 0.239], ["H", 0.3333, 0.5, 0.239], ["H", 0.5, 0.8333, 0.239], ["H", 0.5, 0.3333, 0.239], ["H", 0.6667, 0.6667, 0.239], ["H", 0.8333, 0.0, 0.239], ["H", 0.6667, 0.1667, 0.239], ["H", 0.8333, 0.5, 0.239], ["H", 0.0, 0.8333, 0.239], ["H", 0.0, 0.3333, 0.239], ["La", 0.7983, 0.7341, 0.7406], ["O", 0.6852, 0.8648, 0.5897], ["O", 0.2645, 0.8411, 0.7024], ["Sr", 0.9519, 0.8806, 0.8033], ["O", 0.6766, 0.4608, 0.8585], ["O", 0.7545, 0.7805, 0.9092], ["Sr", 0.9373, 0.3863, 0.6843], ["La", 0.8865, 0.5554, 0.6205], ["O", 0.0467, 0.3262, 0.7797], ["La", 0.0678, 0.0934, 0.6128], ["O", 0.6474, 0.3122, 0.9683], ["O", 0.8678, 0.5497, 0.7142], ["O", 0.5028, 0.5014, 0.9651], ["O", 0.9528, 0.8139, 0.8488], ["O", 0.4466, 0.2758, 0.6968], ["O", 0.1772, 0.6498, 0.7629], ["O", 0.8468, 0.234, 0.7245], ["O", 0.8705, 0.6469, 0.7756], ["O", 0.1878, 0.4503, 0.7], ["O", 0.8205, 0.6868, 0.6515], ["La", 0.9639, 0.8714, 0.9361], ["Sr", 0.1616, 0.5708, 0.8133], ["O", 0.6785, 0.3366, 0.5921], ["O", 0.002, 0.497, 0.9638], ["O", 0.4932, 0.4981, 0.5909], ["La", 0.4861, 0.317, 0.7459], ["Sr", 0.9605, 0.6058, 0.8677], ["La", 0.6683, 0.258, 0.8769], ["O", 0.7467, 0.0917, 0.8611], ["La", 0.4804, 0.5053, 0.8614], ["Sr", 0.3291, 0.6942, 0.6775], ["Sr", 0.0496, 0.2966, 0.8691], ["O", 0.35, 0.6863, 0.9663], ["Sr", 0.9745, 0.2389, 0.9386], ["La", 0.4644, 0.8708, 0.8623], ["O", 0.8726, 0.1603, 0.5897], ["La", 0.4379, 0.0936, 0.8049], ["O", 0.2247, 0.747, 0.85], ["La", 0.8303, 0.9152, 0.8696], ["O", 0.5356, 0.2507, 0.9141], ["O", 0.9977, 0.1091, 0.8279], ["La", 0.8266, 0.1749, 0.8136], ["O", 0.3359, 0.6813, 0.5909], ["La", 0.3594, 0.3089, 0.9362], ["O", 0.4413, 0.0871, 0.8525], ["La", 0.2098, 0.2571, 0.8003], ["Sr", 0.4726, 0.0707, 0.691], ["O", 0.3834, 0.4844, 0.9037], ["O", 0.7821, 0.1455, 0.9671], ["O", 0.4049, 0.483, 0.6506], ["O", 0.0166, 0.4908, 0.59], ["La", 0.2005, 0.8707, 0.7462], ["Sr", 0.6556, 0.0498, 0.7555], ["Sr", 0.0502, 0.8206, 0.6781], ["Sr", 0.0076, 0.1375, 0.7389], ["O", 0.13, 0.6418, 0.6462], ["O", 0.4412, 0.0659, 0.7446], ["La", 0.2557, 0.2959, 0.6783], ["Sr", 0.5209, 0.0748, 0.9476], ["O", 0.8386, 0.6714, 0.9656], ["O", 0.5801, 0.9951, 0.8038], ["O", 0.4923, 0.0101, 0.5903], ["Sr", 0.3034, 0.5256, 0.7431], ["O", 0.9125, 0.3885, 0.9004], ["O", 0.4326, 0.8463, 0.9111], ["O", 0.0036, 0.0381, 0.9673], ["Sr", 0.6317, 0.6933, 0.6213], ["O", 0.4678, 0.3303, 0.797], ["O", 0.0233, 0.9149, 0.7216], ["O", 0.2657, 0.2873, 0.7498], ["O", 0.1884, 0.3393, 0.9651], ["O", 0.7358, 0.3511, 0.6519], ["O", 0.2058, 0.0505, 0.6462], ["Sr", 0.7887, 0.4709, 0.9366], ["O", 0.2983, 0.1386, 0.5902], ["Sr", 0.7288, 0.4693, 0.8103], ["O", 0.0723, 0.2511, 0.6443], ["La", 0.5388, 0.7062, 0.9326], ["O", 0.6734, 0.8403, 0.9671], ["O", 0.2617, 0.4251, 0.8357], ["Sr", 0.6951, 0.1319, 0.6203], ["O", 0.0713, 0.7706, 0.9071], ["O", 0.1295, 0.8153, 0.5888], ["O", 0.7195, 0.2854, 0.7793], ["La", 0.9245, 0.4489, 0.7532], ["La", 0.2019, 0.4866, 0.6188], ["O", 0.1724, 0.3143, 0.5883], ["Sr", 0.1883, 0.9574, 0.871], ["O", 0.5564, 0.5627, 0.7302], ["La", 0.1878, 0.6828, 0.9337], ["O", 0.2001, 0.0121, 0.7896], ["O", 0.9179, 0.4069, 0.8331], ["O", 0.0384, 0.0908, 0.8985], ["O", 0.8172, 0.9369, 0.7635], ["O", 0.4845, 0.9314, 0.6521], ["La", 0.3027, 0.8953, 0.6206], ["O", 0.8191, 0.6742, 0.5901], ["Sr", 0.6653, 0.4974, 0.683], ["Sr", 0.4772, 0.3125, 0.6188], ["O", 0.1719, 0.8362, 0.9651], ["O", 0.3399, 0.1452, 0.9676], ["O", 0.5827, 0.7428, 0.8547]]}, "definitions": "The barrier for holes is the channel's valence edge less the insulator's, and that for electrons is the insulator's conduction edge less the channel's. By our own rule, the glass's valence edge passes over one filled level for every 20 anions, which in oxides usually puts it 0.2 to 0.7 eV under the highest, and with nitrogen can put it further. Its conduction edge passes over up to as many empty levels that are spread over fewer than ten atoms.", "run_times": ["r²SCAN and HSE06 on the channel's crystal (8 atoms): 8 s on 16 vCPUs (Intel Xeon).", "melt, quench and vibrations of the glass with PET-MAD, 6 runs (99 atoms): 923 to 1,396 s each on 4 vCPUs (AMD EPYC, Intel Xeon).", "r²SCAN relaxation of the glass in the DFT code, 6 runs (99 atoms): 155 to 805 s each on 16 vCPUs (AMD EPYC, Intel Xeon).", "levels of the glass in the DFT code, once with HSE06 and twice with dielectric-dependent PBE0, 6 runs (99 atoms): 366 to 593 s each on 16 vCPUs (AMD EPYC).", "melt and quench of the insulator on the channel with PET-MAD, 10 runs (270 atoms): 919 to 2,736 s each on 16 vCPUs (AMD EPYC, Intel Xeon).", "r²SCAN relaxation of the stack in the DFT code, 10 runs (366 atoms): 304 to 736 s each on 16 vCPUs (AMD EPYC, Intel Xeon)."]}